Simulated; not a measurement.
{"material": "amorphous SiO₂/largely crystalline HfO₂ with an oxide layer of 50% Tc and 50% Yb", "family": "dipole layers between amorphous silica and largely crystalline hafnia", "design": {"dopant": "Tc", "codopant": "Yb", "share": 50}, "added_cations_1e14_per_cm2": {"Tc": 3.63, "Yb": 3.63}, "method": "Learned potentials made this structure. NEP89 quenched the two films, and PET-MAD relaxed them, and then, with every mass set to 25 u, melted the middle of the stack at 5000 K, held it at 3200 K for 4.5 ps, cooled it to 1400 K in 9 ps and then to 100 K, and relaxed it. r²SCAN in VASP at 420 eV (PAW, Γ point, dipole correction) then relaxed it for up to 12 steps, towards 0.12 eV/Å. Atoms tagged 0 stayed where the potentials put them, and those tagged 2 moved as one body. A threshold shift is the vacuum step of a blank, which is the same stack with a layer of HfO₂, less this stack's. The learned potential is poor for open 4f shells, so it melted Lu in place of Yb, and only the DFT relaxation tells the two apart. There Yb is trivalent, with its 4f electrons held in the core, so their levels are left out of the gap. In trials with Tc alone, no chain of bonds joined the silica to the hafnia in 8 of 11 cells. The shift of such a cell is that of two separate faces with the oxide between them, and not of a bonded gate stack. Our DFT code has no PAW file of Eu, Gd or Yb with 4f in the core, so VASP calculated these cells. The undoped ones are our DFT code's.", "check_against_measurements": "This method missed its check: for six elements, differences between mean shifts were 0.32 V off, where 0.25 was allowed and predicting no change gives 0.44. That supports a large change's direction, and not its size. The other quantities are unchecked. No measured shift was compared for Tc. No measured shift was compared for Yb.", "limits": "There is no silicon channel, gate metal or fixed charge, and the layer was put at the interface by hand. The potentials have no explicit long-range electrostatics. PET-MAD's energies favour large dipoles more than r²SCAN's do, so it probably exaggerates differences between layers. The slab's free faces can set its gap. The melt's height is fixed by an assumed volume for each oxide, which the added thickness mostly repeats.", "note": "This is one small glass. Its step scatters from glass to glass by 0.6 to 1.2 V, depending on the layer, so only the mean of many is a prediction. A state's shares are of its weight inside VASP's PAW spheres, and another division would give other shares.", "zero_of_the_shifts": "The blank only adds HfO₂ to HfO₂, which should shift nothing, yet its vacuum step lies 0.26 ± 0.05 V from that of the stack with no layer, for an unknown cause. So the zero of these shifts is unsure by about that much, and those from the blank were mostly more negative than the measured ones.", "r2SCAN": {"vacuum_step_hafnia_less_silica_eV": -1.031, "slab_gap_eV": 0.428, "highest_filled_state_shares": {"Si": 0.0, "O": 0.83, "Hf": 0.01, "Yb": 0.15, "Tc": 0.01}, "lowest_empty_state_shares": {"Si": 0.01, "O": 0.37, "Hf": 0.0, "Yb": 0.0, "Tc": 0.62}, "threshold_shift_V": -0.801, "largest_force_left_eV_per_angstrom": 0.632, "dopants": {"Tc": {"effective_coordination_number": 4.04, "oxygen_bond_angstrom": 1.727, "share_of_its_oxygens_on_Si": 0.18, "share_of_its_oxygens_on_Hf": 0.24}, "Yb": {"effective_coordination_number": 4.72, "oxygen_bond_angstrom": 2.185, "share_of_its_oxygens_on_Si": 0.24, "share_of_its_oxygens_on_Hf": 0.41}}, "Si_O_Si_bridges": 45, "oxygens_on_one_Si": 6, "O_O_bonds": 0}, "structure_from_the_learned_potentials": {"cell_angstrom": [10.5, 10.5, 31.0], "elements": "Si O O O O Si O Si O O O O O O O O Si O O O O Si Si O Si Si Si Si O O O O O O O O O Si O O O Si Si O O O Si O Si Si Si Si O O Si O O O O O O O Si Si O O Si Si O Si O O Hf O O O Hf O O Hf O Hf Hf Hf O O O Hf Hf Hf O O O O O O O O O O O Hf O Hf Hf O O O Hf Hf O Hf O Hf O O O O O Hf Hf O O O O O Hf O O O O Hf Hf O Hf O O O O O O O Hf Hf Yb O O O O O O O O O O Tc O O Yb Yb O O O O Yb O Tc Tc Tc O O O", "tags": "1111100110011010000000000111011101111111110010011001101101101011000000012121111111212112121212121221222211211111112122222122211122122111222212221111111111111111111111111111", "positions_angstrom": [[2.63, 9.628, 11.026], [5.451, 3.244, 10.621], [7.369, 9.885, 12.801], [2.673, 8.025, 10.815], [3.97, 10.362, 10.485], [8.188, 0.898, 6.95], [1.486, 5.811, 5.302], [2.668, 1.029, 13.134], [0.942, 6.91, 12.314], [5.612, 6.841, 7.298], [10.018, 4.666, 8.561], [8.098, 3.395, 9.957], [4.726, 1.481, 17.527], [2.063, 1.444, 7.921], [8.645, 8.958, 10.586], [3.98, 1.221, 5.973], [5.26, 0.381, 6.544], [0.76, 6.857, 7.617], [5.217, 0.581, 8.144], [10.128, 4.132, 6.054], [8.543, 2.496, 7.277], [6.962, 6.324, 8.097], [1.515, 7.2, 6.211], [6.756, 0.891, 6.138], [4.861, 9.972, 9.252], [2.105, 6.569, 11.242], [9.208, 2.289, 10.47], [7.585, 0.95, 12.534], [9.312, 0.175, 5.976], [3.468, 1.901, 11.96], [6.941, 4.841, 11.912], [3.205, 5.654, 12.027], [3.102, 7.544, 6.424], [9.297, 8.16, 12.986], [4.204, 4.171, 20.018], [2.609, 9.977, 12.596], [6.263, 9.451, 9.861], [10.244, 2.244, 13.246], [1.46, 10.355, 10.157], [10.274, 1.683, 9.382], [6.489, 5.435, 9.386], [4.929, 2.595, 12.037], [1.259, 4.335, 6.015], [4.125, 8.691, 8.559], [1.563, 5.774, 9.916], [7.865, 5.227, 7.231], [2.407, 1.551, 6.291], [6.921, 7.452, 11.993], [6.744, 6.111, 12.903], [0.943, 5.465, 8.438], [9.067, 4.085, 7.31], [7.728, 9.16, 9.258], [4.71, 3.704, 13.214], [0.387, 9.993, 7.84], [8.026, 8.625, 12.051], [8.253, 1.116, 11.066], [1.448, 0.438, 5.595], [6.144, 1.656, 12.585], [2.99, 4.914, 14.655], [7.754, 7.709, 8.529], [10.014, 2.868, 11.76], [8.077, 10.421, 8.296], [6.76, 4.222, 10.43], [3.956, 5.158, 13.404], [0.643, 8.482, 5.658], [5.111, 9.277, 6.219], [0.287, 9.986, 6.217], [4.492, 8.036, 7.102], [2.027, 2.975, 5.557], [0.948, 0.635, 8.842], [1.867, 4.512, 7.518], [1.072, 1.366, 13.116], [8.365, 9.748, 24.16], [1.813, 3.932, 19.301], [4.485, 9.741, 25.646], [8.845, 9.674, 22.152], [3.581, 2.692, 18.67], [5.821, 2.47, 21.846], [1.15, 9.282, 18.578], [9.178, 4.544, 21.425], [3.588, 9.78, 22.044], [7.117, 7.032, 20.46], [0.531, 0.987, 25.257], [9.224, 1.052, 21.592], [7.25, 0.999, 23.877], [8.552, 0.583, 17.399], [10.448, 5.762, 17.151], [5.782, 0.994, 25.271], [4.32, 7.86, 21.498], [3.122, 6.232, 24.166], [3.292, 9.366, 16.767], [1.676, 9.734, 25.684], [8.485, 6.485, 22.018], [4.485, 6.236, 25.648], [3.023, 3.014, 22.089], [1.677, 6.232, 25.685], [8.781, 1.448, 13.591], [6.93, 6.248, 25.698], [1.68, 2.733, 25.684], [0.347, 5.888, 21.285], [4.535, 4.492, 23.683], [0.533, 7.985, 25.262], [4.531, 0.989, 23.685], [0.532, 4.484, 25.26], [0.384, 2.527, 19.1], [10.36, 3.119, 14.586], [4.488, 2.744, 25.64], [0.855, 8.171, 16.019], [5.539, 0.58, 21.594], [10.084, 7.906, 21.588], [10.236, 3.16, 17.288], [5.382, 4.353, 21.596], [2.766, 3.163, 16.924], [8.261, 10.06, 18.996], [9.778, 0.999, 23.673], [9.993, 0.787, 19.806], [9.782, 7.993, 23.678], [4.535, 7.984, 23.688], [9.735, 9.748, 25.631], [5.782, 4.494, 25.273], [8.368, 6.248, 24.166], [5.12, 4.32, 17.402], [7.253, 7.996, 23.88], [6.931, 2.745, 25.693], [6.928, 9.746, 25.69], [8.879, 8.217, 19.991], [2.052, 4.468, 21.219], [0.25, 3.06, 21.166], [2.004, 0.984, 23.869], [9.736, 6.242, 25.639], [8.401, 2.786, 22.12], [8.366, 2.749, 24.162], [3.121, 9.735, 24.167], [5.367, 6.648, 19.293], [2.392, 10.134, 20.315], [7.211, 4.834, 20.694], [9.78, 4.496, 23.677], [2.008, 7.983, 23.876], [7.252, 4.501, 23.882], [2.004, 4.484, 23.871], [5.728, 6.425, 21.849], [9.738, 2.744, 25.633], [5.784, 7.992, 25.275], [3.12, 2.736, 24.162], [4.635, 2.566, 15.621], [6.648, 2.287, 15.441], [6.053, 8.842, 21.163], [6.676, 9.102, 18.446], [0.106, 5.8, 14.533], [8.047, 4.334, 16.57], [1.005, 9.234, 21.358], [9.325, 4.086, 19.366], [3.118, 6.147, 21.944], [0.943, 0.401, 16.293], [3.024, 6.128, 17.732], [4.706, 5.971, 17.779], [4.387, 0.775, 20.016], [8.034, 6.097, 13.901], [1.301, 4.21, 15.838], [8.569, 2.072, 15.912], [7.426, 0.666, 20.531], [2.072, 1.327, 19.142], [9.516, 5.345, 11.883], [3.57, 8.703, 19.677], [4.849, 9.979, 18.219], [5.28, 6.122, 13.604], [9.065, 4.969, 17.775], [1.551, 9.433, 16.881], [9.824, 6.386, 13.142], [5.32, 6.948, 16.565], [8.072, 6.172, 18.534], [3.39, 1.292, 14.514]]}, "structure_after_r2SCAN": {"cell_angstrom": [10.5, 10.5, 31.0], "elements": "Si O O O O Si O Si O O O O O O O O Si O O O O Si Si O Si Si Si Si O O O O O O O O O Si O O O Si Si O O O Si O Si Si Si Si O O Si O O O O O O O Si Si O O Si Si O Si O O Hf O O O Hf O O Hf O Hf Hf Hf O O O Hf Hf Hf O O O O O O O O O O O Hf O Hf Hf O O O Hf Hf O Hf O Hf O O O O O Hf Hf O O O O O Hf O O O O Hf Hf O Hf O O O O O O O Hf Hf Yb O O O O O O O O O O Tc O O Yb Yb O O O O Yb O Tc Tc Tc O O O", "tags": "1111100110011010000000000111011101111111110010011001101101101011000000012121111111212112121212121221222211211111112122222122211122122111222212221111111111111111111111111111", "positions_angstrom": [[2.608, 9.686, 11.059], [5.558, 3.33, 10.702], [7.562, 10.042, 12.875], [2.564, 8.083, 10.84], [3.957, 10.358, 10.476], [8.188, 0.898, 6.95], [1.486, 5.811, 5.302], [2.817, 1.096, 13.187], [0.981, 6.788, 12.383], [5.612, 6.841, 7.298], [10.018, 4.666, 8.561], [8.196, 3.5, 10.041], [4.588, 1.748, 17.563], [2.063, 1.444, 7.921], [8.675, 9.05, 10.553], [3.98, 1.221, 5.973], [5.26, 0.381, 6.544], [0.76, 6.857, 7.617], [5.217, 0.581, 8.144], [10.128, 4.132, 6.054], [8.543, 2.496, 7.277], [6.962, 6.324, 8.097], [1.515, 7.2, 6.211], [6.756, 0.891, 6.138], [4.861, 9.972, 9.252], [2.112, 6.582, 11.224], [9.32, 2.368, 10.471], [7.742, 1.114, 12.602], [9.312, 0.175, 5.976], [3.628, 1.921, 11.994], [7.012, 5.026, 11.934], [3.307, 5.718, 11.907], [3.102, 7.544, 6.424], [9.432, 8.252, 12.87], [4.153, 4.44, 19.582], [2.626, 10.058, 12.622], [6.264, 9.452, 9.857], [10.435, 2.45, 13.248], [1.44, 10.414, 10.191], [10.284, 1.718, 9.322], [6.515, 5.466, 9.401], [5.042, 2.689, 12.117], [1.259, 4.335, 6.015], [4.125, 8.691, 8.559], [1.543, 5.795, 9.913], [7.865, 5.227, 7.231], [2.407, 1.551, 6.291], [6.954, 7.655, 12.022], [6.758, 6.302, 12.901], [0.943, 5.465, 8.438], [9.067, 4.085, 7.31], [7.727, 9.166, 9.246], [4.729, 3.824, 13.254], [0.387, 9.993, 7.84], [8.113, 8.779, 12.048], [8.368, 1.224, 11.115], [1.448, 0.438, 5.595], [6.303, 1.82, 12.674], [2.925, 5.167, 14.535], [7.754, 7.709, 8.529], [10.249, 2.906, 11.69], [8.077, 10.421, 8.296], [6.846, 4.315, 10.489], [3.975, 5.291, 13.349], [0.643, 8.482, 5.658], [5.111, 9.277, 6.219], [0.287, 9.986, 6.217], [4.492, 8.036, 7.102], [2.027, 2.975, 5.557], [0.948, 0.635, 8.842], [1.867, 4.512, 7.518], [1.253, 1.55, 13.247], [7.877, 10.194, 23.947], [1.543, 4.326, 19.232], [3.996, 10.187, 25.433], [8.274, 10.072, 21.952], [3.301, 2.915, 18.623], [5.394, 2.837, 21.668], [0.595, 9.777, 18.378], [8.674, 5.014, 21.242], [3.069, 10.199, 21.858], [6.61, 7.411, 20.16], [0.042, 1.432, 25.044], [8.601, 1.451, 21.413], [6.762, 1.445, 23.663], [8.554, 0.876, 17.26], [10.27, 6.263, 17.351], [5.294, 1.44, 25.057], [3.788, 8.275, 21.325], [2.634, 6.678, 23.952], [2.811, 9.861, 16.716], [1.187, 10.18, 25.471], [7.944, 6.944, 21.816], [3.996, 6.682, 25.434], [2.698, 3.58, 21.831], [1.189, 6.677, 25.471], [8.943, 1.68, 13.614], [6.442, 6.694, 25.485], [1.192, 3.179, 25.47], [-0.188, 6.38, 21.088], [4.046, 4.937, 23.469], [0.044, 8.43, 25.048], [4.043, 1.435, 23.472], [0.044, 4.93, 25.047], [0.04, 2.996, 19.06], [10.5, 3.466, 14.483], [3.999, 3.189, 25.426], [0.401, 8.818, 15.724], [5.06, 0.97, 21.412], [9.548, 8.336, 21.394], [10.118, 3.625, 17.201], [4.918, 4.691, 21.334], [2.757, 3.436, 16.819], [7.904, 10.439, 18.796], [9.289, 1.444, 23.46], [9.57, 1.291, 19.764], [9.294, 8.439, 23.464], [4.047, 8.43, 23.475], [9.247, 10.194, 25.418], [5.293, 4.94, 25.059], [7.88, 6.693, 23.952], [5.084, 4.95, 16.747], [6.764, 8.442, 23.667], [6.442, 3.191, 25.479], [6.439, 10.191, 25.476], [8.38, 8.614, 19.779], [1.476, 4.952, 21.121], [-0.148, 3.656, 21.066], [1.516, 1.43, 23.656], [9.248, 6.688, 25.426], [7.942, 3.252, 21.916], [7.878, 3.194, 23.948], [2.632, 10.181, 23.954], [5.004, 7.07, 18.774], [1.857, 10.497, 20.127], [6.771, 5.276, 20.464], [9.291, 4.942, 23.463], [1.52, 8.429, 23.662], [6.764, 4.947, 23.668], [1.516, 4.93, 23.657], [5.152, 6.803, 21.458], [9.25, 3.19, 25.42], [5.295, 8.437, 25.061], [2.632, 3.182, 23.949], [4.692, 2.734, 15.661], [6.738, 2.638, 15.468], [5.498, 9.233, 20.804], [6.372, 9.523, 18.124], [0.053, 6.153, 14.761], [8.102, 4.806, 16.238], [0.483, 9.642, 21.19], [8.888, 4.443, 19.202], [2.577, 6.62, 21.767], [0.593, 1.014, 16.146], [2.714, 6.322, 17.212], [4.408, 6.43, 17.233], [3.87, 1.112, 19.885], [8.038, 6.373, 13.924], [1.319, 4.602, 15.901], [8.682, 2.407, 15.846], [6.912, 1.045, 20.292], [1.616, 1.717, 19.014], [9.534, 5.22, 12.245], [3.008, 9.03, 19.529], [4.468, 10.228, 18.166], [5.289, 6.267, 13.566], [8.815, 5.429, 17.647], [1.081, 9.988, 16.709], [9.855, 6.493, 13.261], [4.848, 7.595, 16.12], [7.669, 6.554, 18.29], [3.615, 1.312, 14.534]]}, "run_times": ["melt and quench of 2 cells with the learned potential PET-MAD, 64 runs (172 atoms): 3,918 to 6,129 s each on 4 vCPUs (AMD EPYC).", "r²SCAN relaxation in VASP, 125 runs (172 atoms): 1,512 to 23,569 s each on 16 vCPUs (AMD EPYC, Intel Xeon).", "HSE06 single point in VASP, 4 runs (172 atoms): 1,584 to 2,868 s each on 16 vCPUs (AMD EPYC).", "r²SCAN relaxation in VASP, with no result as it passed its time limit, 2 runs: 24,004 s each on 16 vCPUs (AMD EPYC)."]}